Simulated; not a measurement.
{"series": "Guests put into the same voids of amorphous Ti₃₇Al₂₇C₃₆, in which only the guest changes", "guest": "Ir", "host": "amorphous Ti₃₇Al₂₇C₃₆", "what": "One extra Ir atom, put in turn into each cell's roomiest void and the roomiest that lies 4.5 Å or more from that, and the lowest way that was found out of the place in which it comes to rest. That can be the site of a host atom, which it has pushed away. These are single hops, often uphill or with neighbours moving too, and not a path across the film.", "method": "Plane-wave PAW DFT in our DFT code, in neutral cells at the host's own lattice, with a Gaussian smearing of 0.1 eV and no vibrational terms. r²SCAN relaxed the atoms to about 0.025 eV/Å, and ran climbing-image elastic bands to 0.06, at the one k-point (¼, ¼, ¼) and without the program's default test that a top has only one unstable direction. Its energies are single points with a search for lower electronic states, on a shifted 2×2×2 mesh, with a smooth cutoff centred on 570 eV, and are extrapolated to no smearing. PBEsol and RPBE have the same structures, scaled to the host's volume in that functional, with no relaxation or search of their own, so a very low barrier can come out negative. They start from r²SCAN's state, or for a foreign guest from V to Ni afresh, with a moment on it.", "search": "The learned potential PET-MAD-S 1.6 let the guest fall, up to six times, to any lower state that it found within 2 Å or behind a barrier under 0.3 eV. It then pulled it in up to 16 directions until it rested in a well 2 Å or more away, and relaxed up to six of those paths. r²SCAN ran up to four of the lowest. From r²SCAN's start, another learned potential then made bands to up to 32 points around the guest, and r²SCAN ran up to three of the lowest. Where r²SCAN met a lower start, both searches proposed again from there, for up to six rounds in all. r²SCAN's lowest band from the last start that moves the guest 1.8 Å or more is given, with any that ends in a well preferred.", "definitions": "The solution energy is the cell's with the guest, less the host's and that of an atom of the guest's element. Where the host relaxed to a lower state once the guest was taken out, that state is the reference (host_settled_by_eV). The barrier is the path's top over its start, and the top over the element is the sum of those two. Any settling of the glass along the path counts in its top and end. An element's reference is its crystal, relaxed in each functional: face-centred cubic Ir. A rate is (kT/h) exp(−barrier/kT), with that prefactor assumed, for a guest that is already at the start. It ignores the hop back, and so is no rate of diffusion. Neighbours lie within 0.45 Å of the sum of the two covalent radii. Charges and volumes are Bader's, and are null where the program warned of unstable basins at or beside the guest, and for Be, whose charges proved erratic. Moments are Hirshfeld's, and in a host that is otherwise no magnet a small one on the cell alone may be an artefact. atoms_near lists those within 3.6 Å of the guest, by their x, y and z from it in Å. band is at the one k-point, and gives each image's distance of the guest from its start in Å, and its energy in eV. Of the other bands, an unfinished one was usually stopped as too high, so its top is no saddle, and one to no well ends under 0.05 eV below its top. band's_warnings are the program's own codes. estimated_change_at_a_relaxed_volume_eV comes from the pressures and the bulk modulus, and isn't included in any value.", "lab_check": "This missed its check. It rests on three loose measurements of Cu's activation energy, with a mark of 25% on average. The last probably includes the energy of solution, and our mean top over the element is 58% under it. We found no value that we could use for amorphous Ta–N, Ta–Si–N, Ti–Si–N, W–N or a carbide. In 32 scored cases in metallic glasses the same barrier was on average 53% off, and too low in all. So these single hops' barriers and rates shouldn't be taken for those of long-range diffusion. No solution energy was checked.", "known_errors": "Sites differ, so in nitrides and carbides a case's mean solution energy has a standard error of about 0.24 eV (34% of its typical size), and its mean barrier one of 0.23 eV (18%). In other hosts those are 0.16 eV (26%) and 0.18 eV (16%). A missed path leaves a barrier too high, and a missed site leaves a solution energy too high and usually its barrier too low. A settling of the glass that no run exposed counts as binding, and leaves a solution energy too low. The later rounds of the search lowered the first round's top by over 0.1 eV in 161 of 791 voids. In 5% of hops the motion across the top is chiefly the host's, so the barrier of the guest's own step may differ. In 15 cases, a search twice as hard from another seed moved 90 solution energies by a mean of 0.24 eV (31% of their mean size): 22 down and 14 up by over 0.1 eV, and at worst by 2.0. It moved 88 barriers by a mean of 0.29 eV (22% of their mean size): 22 down and 24 up by over 0.1 eV, and at worst by 2.5. It moved those 15 cases' mean barriers by a mean of 0.16 eV (12% of their mean size). Going from the one k-point to the mesh moved 1309 barriers of voids and vacancies by a mean of 0.05 eV (5% of their mean size), and a 3×3×3 mesh then moved 16 voids' barriers by a mean of 0.02 eV (1% of their mean size). VASP's r²SCAN, on the same structures, differed from 23 barriers by a mean of 0.005 eV (0.5% of their mean size). The test of a top's order left 13 voids' barriers unchanged, 12 of them in metallic glasses. Three more, in trial cells of nitrides, gave no comparison, as the repeat found a lower start. No larger cell was tried.", "the_host": {"cells": "3 periodic cells with no surface, chosen from four or five for a low energy and no strong Bragg peak, though so small a cell can be partly ordered or demixed. Learned potentials quenched them from the melt (NEP89, under 1 GPa, at about 8 and 10 K/ps; PET-MAD-S 1.6 at about 200 K/ps). The learned PET-MAD-S 1.6 annealed each briefly and kept whichever of 550 or more local disturbances, swaps of unlike atoms among them, lowered it, and r²SCAN relaxed it to about zero stress. Such a glass can still settle further, and a deposited film can be more porous, less pure or crystalline.", "atoms_in_a_cell": {"Al": 30, "C": 40, "Ti": 40}, "in_r²SCAN_without_spin": {"density_g_cm3": 3.9, "one_cell's_rough_bulk_modulus_GPa": 140, "states_at_the_Fermi_level_per_eV_and_atom": 0.38}}, "over_the_voids": {"solution_energy_eV": {"count": 6, "mean": {"r²SCAN": -1.55, "PBEsol": -1.42, "RPBE": -1.36}, "r²SCAN's_range": [-2.01, -0.24], "r²SCAN's_standard_error": 0.27, "methods'_agreement_beyond_0.05_eV": {"on_each_member's_sign": {"agree": 6, "disagree": 0}, "on_each_pair's_order": {"agree": 13, "disagree": 0, "too_close_to_tell": 2}}}, "barrier_eV": {"count": 6, "mean": {"r²SCAN": 0.86, "PBEsol": 0.9, "RPBE": 0.81}, "r²SCAN's_range": [0.61, 1.46], "r²SCAN's_standard_error": 0.13, "methods'_agreement_beyond_0.05_eV": {"on_each_member's_sign": {"agree": 6, "disagree": 0}, "on_each_pair's_order": {"agree": 12, "too_close_to_tell": 2}}}, "top_over_the_element_eV": {"count": 6, "mean": {"r²SCAN": -0.7, "PBEsol": -0.52, "RPBE": -0.55}, "r²SCAN's_range": [-1.4, 0.74], "r²SCAN's_standard_error": 0.32, "methods'_agreement_beyond_0.05_eV": {"on_each_member's_sign": {"agree": 6, "disagree": 0}, "on_each_pair's_order": {"agree": 14, "disagree": 0}}}}, "voids": [{"cell": 1, "barrier_eV": {"PBEsol": 0.75, "RPBE": 0.58}, "end_over_start_eV": {"PBEsol": -0.38, "RPBE": -0.5}, "log10_of_the_hop's_rate_per_s": {"100 °C": {"r²SCAN": 4.2, "PBEsol": 2.7, "RPBE": 5.1, "spread": 2.4}, "400 °C": {"r²SCAN": 8.4, "PBEsol": 7.5, "RPBE": 8.8, "spread": 1.3}}, "host_settled_by_eV": {"r²SCAN": 0.21}, "in_r²SCAN": {"start's_distance_from_the_void_Å": 0.9, "at_the_start": {"neighbours": {"Al": {"count": 5, "shortest_Å": 2.47, "mean_Å": 2.54}, "C": {"count": 1, "shortest_Å": 2.21, "mean_Å": 2.21}, "Ti": {"count": 5, "shortest_Å": 2.55, "mean_Å": 3.01}}, "charge_e": null, "moment_μB": 0.0, "atoms_near": "C 0.26 2.00 0.90; Al -0.41 -2.36 -0.58; Al -0.22 0.63 2.41; Al -2.25 -0.45 1.06; Ti -0.42 1.99 -1.54; Al -2.01 -0.47 -1.51; Al 2.31 -0.27 -1.27; Ti 2.16 1.46 1.45; Ti 2.07 -2.11 0.59; Ti -1.89 2.41 0.89; Ti -0.60 -2.26 2.36; C 3.33 -0.34 0.68"}, "host_atoms_displaced_over_1_Å_at_the_start": {"C": 1}, "rise_in_the_cell's_pressure_on_insertion_GPa": 0.68, "estimated_change_at_a_relaxed_volume_eV": {"solution_energy": -0.02, "barrier": -0.02}, "at_the_top": {"neighbours": {"Al": {"count": 5, "shortest_Å": 2.4, "mean_Å": 2.54}, "Ti": {"count": 3, "shortest_Å": 2.65, "mean_Å": 2.77}}, "charge_e": null, "moment_μB": 0.0, "atoms_near": "Al -1.93 0.41 -1.38; Al -0.14 -2.41 0.16; Al -2.16 0.47 1.18; Al -0.04 1.41 2.24; Ti 0.10 2.47 -0.94; Ti 2.26 -1.25 0.77; Al 2.41 0.58 -1.15; Ti -0.53 -1.26 2.63; C 0.51 2.98 1.19; C 2.94 -1.39 -1.31"}, "moving_most_across_the_top": "the guest", "at_the_end": {"neighbours": {"Al": {"count": 5, "shortest_Å": 2.36, "mean_Å": 2.43}, "Ti": {"count": 4, "shortest_Å": 2.56, "mean_Å": 2.88}}, "charge_e": null, "moment_μB": 0.0}, "jump_Å": 2.53, "neighbours_left_behind": 7, "other_atoms_that_moved_over_1_Å": ["Ti 1.8", "Al 1.6", "C 1.1"], "band": [[0.0, 0.0], [0.3, 0.08], [0.5, 0.17], [1.0, 0.65], [1.4, 0.18], [1.8, -0.29], [2.1, -0.22], [2.1, -0.32], [2.1, 0.05], [2.4, -0.52], [2.5, -0.66]], "other_bands'_tops_eV": ["1.11", "1.29 (unfinished)", "1.63 (unfinished)"], "moved_with_spin": false, "rise_in_the_cell's_pressure_from_start_to_top_GPa": 0.34}}, {"cell": 1, "took_the_site_of_a_host_atom": "Al", "solution_energy_eV": {"r²SCAN": -1.93, "PBEsol": -1.72, "RPBE": -1.66}, "barrier_eV": {"r²SCAN": 1.46, "PBEsol": 1.51, "RPBE": 1.39}, "top_over_the_element_eV": {"r²SCAN": -0.46, "PBEsol": -0.21, "RPBE": -0.28}, "end_over_start_eV": {"r²SCAN": 0.82, "PBEsol": 1.06, "RPBE": 0.86}, "log10_of_the_hop's_rate_per_s": {"100 °C": {"r²SCAN": -6.9, "PBEsol": -7.6, "RPBE": -5.8, "spread": 1.8}, "400 °C": {"r²SCAN": 2.2, "PBEsol": 1.8, "RPBE": 2.8, "spread": 1.0}}, "in_r²SCAN": {"start's_distance_from_the_void_Å": 4.5, "at_the_start": {"neighbours": {"Al": {"count": 5, "shortest_Å": 2.5, "mean_Å": 2.63}, "C": {"count": 2, "shortest_Å": 2.14, "mean_Å": 2.2}, "Ti": {"count": 5, "shortest_Å": 2.68, "mean_Å": 2.96}}, "charge_e": null, "moment_μB": 0.0, "atoms_near": "C 0.84 1.79 -0.83; C -1.01 1.40 1.44; Al -1.60 -0.33 -1.89; Al 0.38 -1.92 -1.66; Al -2.46 -0.04 0.81; Ti -0.06 -0.33 2.66; Al 1.41 -2.10 0.90; Al -1.24 -2.32 0.97; Ti 0.91 0.71 -2.59; Ti 0.90 2.52 1.12; Ti -1.29 2.43 -1.17; Al 2.71 -0.04 1.88; Ti 2.97 1.49 -0.68; C 0.00 -2.30 2.61; C -3.33 -0.58 -0.94"}, "host_atoms_displaced_over_1_Å_at_the_start": {"Al": 3}, "rise_in_the_cell's_pressure_on_insertion_GPa": 1.01, "estimated_change_at_a_relaxed_volume_eV": {"solution_energy": -0.03, "barrier": 0.01}, "at_the_top": {"neighbours": {"Al": {"count": 5, "shortest_Å": 2.4, "mean_Å": 2.61}, "C": {"count": 1, "shortest_Å": 2.37, "mean_Å": 2.37}, "Ti": {"count": 4, "shortest_Å": 2.58, "mean_Å": 2.98}}, "charge_e": null, "moment_μB": 0.0, "cell's_moment_μB": 0.4}, "moving_most_across_the_top": "the guest", "at_the_end": {"neighbours": {"Al": {"count": 5, "shortest_Å": 2.42, "mean_Å": 2.46}, "C": {"count": 1, "shortest_Å": 2.31, "mean_Å": 2.31}, "Ti": {"count": 4, "shortest_Å": 2.58, "mean_Å": 2.92}}, "charge_e": null, "moment_μB": 0.0}, "jump_Å": 2.63, "neighbours_left_behind": 8, "other_atoms_that_moved_over_1_Å": [], "band": [[0.0, 0.0], [0.2, 0.27], [0.8, 1.0], [1.3, 1.3], [1.8, 1.39], [2.5, 0.95], [2.6, 0.79]], "other_bands'_tops_eV": ["1.39", "1.39", "1.96 (unfinished)"], "moved_with_spin": false, "rise_in_the_cell's_pressure_from_start_to_top_GPa": -0.1}}, {"cell": 2, "solution_energy_eV": {"r²SCAN": -2.01, "PBEsol": -1.79, "RPBE": -1.71}, "barrier_eV": {"r²SCAN": 0.61, "PBEsol": 0.56, "RPBE": 0.57}, "top_over_the_element_eV": {"r²SCAN": -1.4, "PBEsol": -1.22, "RPBE": -1.14}, "end_over_start_eV": {"r²SCAN": 0.11, "PBEsol": 0.26, "RPBE": 0.17}, "log10_of_the_hop's_rate_per_s": {"100 °C": {"r²SCAN": 4.7, "PBEsol": 5.3, "RPBE": 5.2, "spread": 0.6}, "400 °C": {"r²SCAN": 8.6, "PBEsol": 8.9, "RPBE": 8.9, "spread": 0.3}}, "in_r²SCAN": {"start's_distance_from_the_void_Å": 0.4, "at_the_start": {"neighbours": {"Al": {"count": 6, "shortest_Å": 2.39, "mean_Å": 2.54}, "Ti": {"count": 3, "shortest_Å": 2.6, "mean_Å": 2.75}}, "charge_e": null, "moment_μB": 0.0, "atoms_near": "Al -2.06 1.15 -0.33; Al 0.25 -1.79 1.68; Al 0.41 -2.13 -1.20; Al -0.70 0.69 2.34; Al -2.07 -1.52 -0.11; Ti 1.84 0.31 -1.82; Al -1.17 -0.08 -2.51; Ti 2.09 0.51 1.82; C 2.36 1.54 -0.05; Ti 0.66 2.68 0.67; Al -0.35 2.41 -1.93; Al 2.64 -1.83 0.18"}, "host_atoms_displaced_over_1_Å_at_the_start": {}, "rise_in_the_cell's_pressure_on_insertion_GPa": 0.8, "estimated_change_at_a_relaxed_volume_eV": {"solution_energy": -0.03, "barrier": 0.01}, "at_the_top": {"neighbours": {"Al": {"count": 7, "shortest_Å": 2.35, "mean_Å": 2.61}, "Ti": {"count": 2, "shortest_Å": 2.52, "mean_Å": 2.98}}, "charge_e": null, "moment_μB": 0.0}, "moving_most_across_the_top": "the guest", "at_the_end": {"neighbours": {"Al": {"count": 6, "shortest_Å": 2.35, "mean_Å": 2.54}, "Ti": {"count": 4, "shortest_Å": 2.77, "mean_Å": 2.93}}, "charge_e": null, "moment_μB": 0.0}, "jump_Å": 2.32, "neighbours_left_behind": 4, "other_atoms_that_moved_over_1_Å": ["Al 1.7"], "band": [[0.0, 0.0], [0.1, 0.09], [0.1, 0.08], [0.8, 0.59], [1.5, 0.25], [1.7, -0.17], [1.7, 0.09], [1.8, 0.21], [2.3, 0.17]], "band's_warnings": ["neb_end_point"], "other_bands'_tops_eV": ["0.59", "1.26", "0.96 (unfinished)", "1.02 (unfinished)", "1.66 (unfinished)"], "moved_with_spin": false, "rise_in_the_cell's_pressure_from_start_to_top_GPa": -0.23}}, {"cell": 2, "solution_energy_eV": {"r²SCAN": -1.57, "PBEsol": -1.36, "RPBE": -1.35}, "barrier_eV": {"r²SCAN": 0.76, "PBEsol": 0.84, "RPBE": 0.72}, "top_over_the_element_eV": {"r²SCAN": -0.82, "PBEsol": -0.52, "RPBE": -0.63}, "end_over_start_eV": {"r²SCAN": -0.13, "PBEsol": -0.09, "RPBE": -0.08}, "log10_of_the_hop's_rate_per_s": {"100 °C": {"r²SCAN": 2.7, "PBEsol": 1.5, "RPBE": 3.2, "spread": 1.7}, "400 °C": {"r²SCAN": 7.5, "PBEsol": 6.8, "RPBE": 7.8, "spread": 1.0}}, "in_r²SCAN": {"start's_distance_from_the_void_Å": 0.9, "at_the_start": {"neighbours": {"Al": {"count": 4, "shortest_Å": 2.33, "mean_Å": 2.52}, "C": {"count": 1, "shortest_Å": 2.18, "mean_Å": 2.18}, "Ti": {"count": 6, "shortest_Å": 2.5, "mean_Å": 2.86}}, "charge_e": null, "moment_μB": 0.0, "atoms_near": "C -0.19 -2.15 0.28; Al -0.08 2.05 1.11; Al 0.01 1.67 -1.78; Ti 0.25 -1.40 -2.05; Al 2.30 0.40 -0.93; Ti -0.35 -1.21 2.25; Al 2.00 0.33 1.93; Ti -2.55 0.81 1.21; Ti -2.30 0.34 -1.84; Ti 1.96 -2.26 0.67; Ti -2.34 -2.06 0.22; C 0.34 -3.03 -0.73; C -1.80 -1.92 -2.24; C 1.72 -1.51 2.63; C -2.53 -1.13 2.14"}, "host_atoms_displaced_over_1_Å_at_the_start": {}, "rise_in_the_cell's_pressure_on_insertion_GPa": 1.27, "estimated_change_at_a_relaxed_volume_eV": {"solution_energy": -0.06, "barrier": 0.01}, "at_the_top": {"neighbours": {"Al": {"count": 5, "shortest_Å": 2.38, "mean_Å": 2.53}, "C": {"count": 1, "shortest_Å": 2.41, "mean_Å": 2.41}, "Ti": {"count": 4, "shortest_Å": 2.67, "mean_Å": 2.93}}, "charge_e": null, "moment_μB": 0.0, "atoms_near": "Al 1.74 0.55 -1.52; Al -1.30 1.57 1.24; C -1.22 -2.05 0.31; Al -1.21 1.30 -1.75; Al 0.90 0.15 2.35; Ti -0.97 -1.51 -1.98; Ti 0.77 -2.58 0.81; Al 0.47 2.80 -0.53; Ti -1.48 -1.32 2.22; Al 2.54 1.69 0.86; Ti 3.12 -0.89 0.47; C 0.57 -1.80 2.71; C -1.07 -3.15 -0.60"}, "moving_most_across_the_top": "the guest", "at_the_end": {"neighbours": {"Al": {"count": 8, "shortest_Å": 2.62, "mean_Å": 2.71}, "Ti": {"count": 3, "shortest_Å": 2.69, "mean_Å": 2.92}}, "charge_e": null, "moment_μB": 0.0}, "jump_Å": 2.36, "neighbours_left_behind": 5, "other_atoms_that_moved_over_1_Å": ["Al 2.7", "Al 2.2"], "band": [[0.0, 0.0], [0.3, 0.26], [0.8, 0.64], [1.2, 0.67], [1.6, 0.52], [1.8, 0.46], [2.0, 0.28], [2.2, 0.03], [2.4, -0.05]], "other_bands'_tops_eV": ["0.67", "0.67", "0.67", "1.27 (unfinished)", "1.93 (unfinished)"], "moved_with_spin": false, "rise_in_the_cell's_pressure_from_start_to_top_GPa": -0.13}}, {"cell": 3, "solution_energy_eV": {"r²SCAN": -1.92, "PBEsol": -1.77, "RPBE": -1.75}, "barrier_eV": {"r²SCAN": 0.69, "PBEsol": 0.6}, "top_over_the_element_eV": {"r²SCAN": -1.23, "PBEsol": -1.18, "RPBE": -1.14}, "end_over_start_eV": {"r²SCAN": 0.46, "PBEsol": 0.53, "RPBE": 0.36}, "log10_of_the_hop's_rate_per_s": {"100 °C": {"r²SCAN": 3.6, "PBEsol": 4.8, "RPBE": 4.6, "spread": 1.2}, "400 °C": {"r²SCAN": 8.0, "PBEsol": 8.7, "RPBE": 8.5, "spread": 0.7}}, "in_r²SCAN": {"start's_distance_from_the_void_Å": 1.8, "at_the_start": {"neighbours": {"Al": {"count": 6, "shortest_Å": 2.4, "mean_Å": 2.51}, "C": {"count": 1, "shortest_Å": 2.08, "mean_Å": 2.08}, "Ti": {"count": 1, "shortest_Å": 2.83, "mean_Å": 2.83}}, "charge_e": null, "moment_μB": 0.0, "atoms_near": "C -0.11 1.87 0.91; Al 0.50 -2.35 0.11; Al -0.54 -0.59 2.32; Al -1.66 0.44 -1.79; Al 2.18 1.13 0.50; Al 1.92 -0.67 -1.62; Al -2.29 -1.24 0.21; Ti -2.17 1.40 1.14; C 0.97 2.79 1.07; C 1.08 0.53 -2.99; C -3.28 0.35 -0.58"}, "host_atoms_displaced_over_1_Å_at_the_start": {}, "rise_in_the_cell's_pressure_on_insertion_GPa": 0.72, "estimated_change_at_a_relaxed_volume_eV": {"solution_energy": -0.01, "barrier": -0.01}, "at_the_top": {"neighbours": {"Al": {"count": 7, "shortest_Å": 2.35, "mean_Å": 2.54}, "C": {"count": 1, "shortest_Å": 2.42, "mean_Å": 2.42}, "Ti": {"count": 1, "shortest_Å": 3.35, "mean_Å": 3.35}}, "charge_e": -4.34, "volume_Å³": 36.5, "moment_μB": 0.0}, "moving_most_across_the_top": "the guest", "at_the_end": {"neighbours": {"Al": {"count": 7, "shortest_Å": 2.34, "mean_Å": 2.46}, "Ti": {"count": 1, "shortest_Å": 3.36, "mean_Å": 3.36}}, "charge_e": null, "moment_μB": 0.0}, "jump_Å": 1.9, "neighbours_left_behind": 4, "other_atoms_that_moved_over_1_Å": [], "band": [[0.0, 0.0], [0.1, 0.12], [0.2, 0.19], [0.4, 0.32], [0.9, 0.53], [1.2, 0.64], [1.6, 0.54], [1.9, 0.43]], "other_bands'_tops_eV": ["0.66", "2.14", "2.06 (unfinished)"], "moved_with_spin": false, "rise_in_the_cell's_pressure_from_start_to_top_GPa": 0.21}}, {"cell": 3, "solution_energy_eV": {"r²SCAN": -0.24, "PBEsol": -0.32, "RPBE": -0.25}, "barrier_eV": {"r²SCAN": 0.98, "PBEsol": 1.14, "RPBE": 0.97}, "top_over_the_element_eV": {"r²SCAN": 0.74, "PBEsol": 0.82, "RPBE": 0.72}, "end_over_start_eV": {"r²SCAN": -1.19, "PBEsol": -0.83, "RPBE": -0.98}, "log10_of_the_hop's_rate_per_s": {"100 °C": {"r²SCAN": -0.3, "PBEsol": -2.5, "RPBE": -0.2, "spread": 2.3}, "400 °C": {"r²SCAN": 5.8, "PBEsol": 4.6, "RPBE": 5.9, "spread": 1.3}}, "in_r²SCAN": {"start's_distance_from_the_void_Å": 0.7, "at_the_start": {"neighbours": {"Al": {"count": 4, "shortest_Å": 2.55, "mean_Å": 2.61}, "C": {"count": 2, "shortest_Å": 1.98, "mean_Å": 2.04}, "Ti": {"count": 4, "shortest_Å": 2.43, "mean_Å": 2.62}}, "charge_e": null, "moment_μB": 0.0, "atoms_near": "C -1.11 0.15 -1.63; C -0.08 -0.19 2.10; Ti 0.14 1.99 1.39; Ti -0.52 -2.15 1.13; Al 1.86 -0.07 1.74; Al -2.24 -1.15 -0.62; Al 2.35 -0.30 -1.18; Al -1.97 1.70 -0.47; Ti 0.13 -1.59 -2.24; Ti 0.33 1.37 -2.44; C -1.21 -0.56 2.90; Al 1.88 -2.69 -0.34; C 1.48 -0.21 -3.08; Al 2.43 2.49 -0.82; C -1.40 -3.21 -0.75"}, "host_atoms_displaced_over_1_Å_at_the_start": {}, "rise_in_the_cell's_pressure_on_insertion_GPa": 2.12, "estimated_change_at_a_relaxed_volume_eV": {"solution_energy": -0.13, "barrier": 0.03}, "at_the_top": {"neighbours": {"Al": {"count": 4, "shortest_Å": 2.34, "mean_Å": 2.5}, "C": {"count": 1, "shortest_Å": 2.24, "mean_Å": 2.24}, "Ti": {"count": 4, "shortest_Å": 2.45, "mean_Å": 2.75}}, "charge_e": null, "moment_μB": 0.0}, "moving_most_across_the_top": "the guest", "at_the_end": {"neighbours": {"Al": {"count": 6, "shortest_Å": 2.39, "mean_Å": 2.53}, "Ti": {"count": 5, "shortest_Å": 2.78, "mean_Å": 2.98}}, "charge_e": null, "moment_μB": 0.0}, "jump_Å": 3.25, "neighbours_left_behind": 6, "other_atoms_that_moved_over_1_Å": ["Al 2.1", "Al 1.1", "Al 1.0"], "band": [[0.0, 0.0], [0.3, 0.32], [0.8, 0.56], [0.9, 0.93], [1.1, 0.89], [1.6, 0.98], [2.1, 0.68], [2.7, -0.11], [3.0, -0.7], [3.2, -1.16], [3.2, -1.28]], "other_bands'_tops_eV": ["0.99", "0.99", "1.16", "1.59 (unfinished)"], "moved_with_spin": false, "rise_in_the_cell's_pressure_from_start_to_top_GPa": -0.25}}], "run_times": ["a search for paths on the learned potential PET-MAD-S 1.6 (111 atoms): 6,121 s on 16 vCPUs (AMD EPYC).", "r²SCAN relaxations and elastic bands in our DFT code, for a guest in a void, 12 runs (111 atoms): 32 to 88 s each on one H200.", "searches for saddles and their ends with a learned potential, and not DFT, 6 runs (111 atoms): 134 to 220 s each on one shared H100.", "searches for lower electronic states, and single points in r²SCAN, PBEsol and RPBE, in our DFT code, 10 runs (110 to 111 atoms): 26 to 84 s each on one H200.", "r²SCAN relaxation of an element's crystal in our DFT code (1 atoms): 9 s on 8 vCPUs (AMD EPYC).", "PBEsol relaxation of an element's crystal in our DFT code (1 atoms): 7 s on 8 vCPUs (AMD EPYC).", "RPBE relaxation of an element's crystal in our DFT code (1 atoms): 7 s on 8 vCPUs (AMD EPYC)."]}